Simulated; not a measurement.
{"formula": "MgMnB4", "space_group": "P6/mmm", "property": "magnetocrystalline anisotropy and orbital moments", "method": {"name": "r²SCAN with spin–orbit coupling, in the projected form, by second variation, summed by tetrahedra", "program": "dft", "known_error": "On 20 ferromagnetic metals in our tests, given their measured structures and orders, it had the measured easy direction for 16 and the anisotropy constant within a factor of two for 10, but another order can reverse its sign. r²SCAN has no unique form for spins that can tilt. On 60 random magnets with small cells, in the DFT code but with smearing, older PAW data and coarser k-meshes, the spin–orbit part in its multicollinear form, which we trust less, differed from the projected form's by a median of 21%, and had the other sign for 6. In the projected form, second variation came within 10% of self-consistent runs for 56 of the 58 of those that had both."}, "notes": ["The anisotropy is for 0 K, and includes the dipolar energy. We haven't tested the orbital moments against measurements.", "The remaining notes are on the crystal's structure and ground state.", "r²SCAN can give a metal moments that are too large, or that the real one lacks, and can choose the wrong order."], "caution": "The crystal's structure or ground state is in some doubt; see the notes after the results.", "structure": {"cell": {"a": 3.029, "c": 6.625}, "sites": [["Mg", "1a", 0, 0, 0], ["Mn", "1b", 0, 0, 0.5], ["B", "4h", "1/3", "2/3", 0.2665]], "relaxed_in": "r²SCAN", "starting_structure": "a calculated one from the Open Quantum Materials Database"}, "values": {"anisotropy_constant_MJ_per_m3": 0.34, "anisotropy_energy_meV_per_magnetic_atom": 0.11, "easy_axis": "c", "direction_is_clear_of_the_k_point_error": true, "orbital_moments_μB": {"spins along c": {"Mn": 0.004}, "spins along a": {"Mn": -0.001}}}, "ground_state": {"method": "r²SCAN", "program": "dft", "energy_above_hull_meV_per_atom": 46, "magnetic_order": "antiferromagnetic", "kind_of_order_is_decided_in_this_method": false}, "notes_on_the_results": {"notes": ["In the calculated order, spins are parallel out to 6.06 Å, and opposed in all of the Mn–Mn pairs at 6.63 Å and in all at 7.28 Å. The real crystal's pattern can be another.", "Spin–orbit coupling is added to the collinear state by second variation. In r²SCAN the spin moments within atomic spheres are Mn ±3.13 μB.", "The easy axis is c. Spins at right angles to it, along a, cost 0.112 meV per magnetic atom more, so K = 0.340 MJ/m³, to within about 0.025 from the k-points and how they are summed.", "In meV per magnetic atom, the energy along a less that along c is made of +0.255 from spin–orbit coupling in second variation with smearing, +0.007 from removing the smearing and −0.151 from the dipolar fields between the atoms (without a sample's shape). Half the change in each element's spin–orbit energy is Mg −0.001, Mn +0.255, B +0.001. That splits what two elements cause together equally between them, and would add up to the first part if second order were exact.", "Orbital moments are means over a site's atoms, projected on orthogonalised (Löwdin) atomic orbitals, in second variation, and positive where parallel to the atom's spin.", "The dipolar part is summed over the spin density of the run without spin–orbit coupling. It leaves out each atom's field on itself, taking an atom to be all the points that lie nearest to it.", "In its projected form, r²SCAN sees the spin density only along the direction that is being tested, so a tilt of the spins away from that direction has no exchange field.", "The finest k-mesh has 3,456 points. The directions' energies are summed on it by tetrahedra, which have no smearing but converge more slowly with the k-mesh. The density, the spin and orbital moments and the elements' shares have a Gaussian smearing of 0.1 eV. The PAW data and the cutoff, of 528 eV, are the defaults of the DFT code.", "The remaining notes are on the crystal's structure and ground state.", "The crystal lies 46 meV per atom above another structure of this formula, one from OQMD in space group Pbam.", "The magnetic order is undecided, since the lowest states are too close to rank with confidence."]}, "run_times": {"this_property": ["r²SCAN single point (12 atoms, 432 k-points, spin-polarised): 15 s on 4 vCPUs (Intel Xeon).", "NumPy and SciPy, dipolar sum over the spin density: 8 s on 4 vCPUs (Intel Xeon).", "r²SCAN single point with force-theorem magnetic anisotropy, continued from the converged state (12 atoms, 432 k-points, 3,456-point k-mesh for the non-self-consistent bands, spin-polarised): 3.8 min on 4 vCPUs (Intel Xeon).", "Together these used 17 vCPU-minutes."]}}